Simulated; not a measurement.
{"material": "amorphous SiO₂/largely crystalline HfO₂ with an oxide layer of 75% Mg and 25% Y", "family": "dipole layers between amorphous silica and largely crystalline hafnia", "design": {"dopant": "Mg", "codopant": "Y", "share": 25}, "added_cations_1e14_per_cm2": {"Mg": 5.44, "Y": 1.81}, "method": "Learned potentials made this structure. NEP89 quenched the two films, and PET-MAD relaxed them, and then, with every mass set to 25 u, melted the middle of the stack at 5000 K, held it at 3200 K for 4.5 ps, cooled it to 1400 K in 9 ps and then to 100 K, and relaxed it. r²SCAN at 500 eV (PAW, Γ point, dipole correction) then relaxed it for up to 12 steps, towards 0.12 eV/Å. Atoms tagged 0 stayed where the potentials put them, and those tagged 2 moved as one body. The undoped stacks' and crystalline oxides' values were calculated beforehand in the DFT code, with the same PAW files. A threshold shift is the vacuum step of a blank, which is the same stack with a layer of HfO₂, less this stack's.", "check_against_measurements": "This method missed its check: for six elements, differences between mean shifts were 0.32 V off, where 0.25 was allowed and predicting no change gives 0.44. That supports a large change's direction, and not its size. The other quantities are unchecked. Measured with Y alone, in other stacks: −0.14 V for 0.1 nm of its oxide, and −0.22 V for 0.7 nm (Zheng et al., IEEE Transactions on Electron Devices, 2022).", "limits": "There is no silicon channel, gate metal or fixed charge, and the layer was put at the interface by hand. The potentials have no explicit long-range electrostatics. PET-MAD's energies favour large dipoles more than r²SCAN's do, so it probably exaggerates differences between layers. The slab's free faces can set its gap. The melt's height is fixed by an assumed volume for each oxide, which the added thickness mostly repeats.", "note": "This is one small glass. Its step scatters from glass to glass by 0.6 to 1.2 V, depending on the layer, so only the mean of many is a prediction. A state's shares are as the DFT code divides it among the atoms, and another division would give other shares.", "zero_of_the_shifts": "The blank only adds HfO₂ to HfO₂, which should shift nothing, yet its vacuum step lies 0.26 ± 0.05 V from that of the stack with no layer, for an unknown cause. So the zero of these shifts is unsure by about that much, and those from the blank were mostly more negative than the measured ones.", "threshold_shift_of_all_cells_V": {"mean": -0.3, "standard_error": 0.068, "cells": 128, "mean_from_the_stack_with_no_layer": -0.035}, "r2SCAN": {"vacuum_step_hafnia_less_silica_eV": -2.005, "slab_gap_eV": 3.722, "highest_filled_state_shares": {"O": 0.94, "Si": 0.04, "Hf": 0.01, "Mg": 0.01, "Y": 0.0}, "lowest_empty_state_shares": {"O": 0.39, "Si": 0.0, "Hf": 0.6, "Mg": 0.0, "Y": 0.0}, "threshold_shift_V": 0.413, "largest_force_left_eV_per_angstrom": 0.946, "dopants": {"Mg": {"effective_coordination_number": 4.23, "oxygen_bond_angstrom": 2.005, "share_of_its_oxygens_on_Si": 0.28, "share_of_its_oxygens_on_Hf": 0.76}, "Y": {"effective_coordination_number": 4.96, "oxygen_bond_angstrom": 2.259, "share_of_its_oxygens_on_Si": 0.67, "share_of_its_oxygens_on_Hf": 0.56}}, "Si_O_Si_bridges": 41, "oxygens_on_one_Si": 14, "O_O_bonds": 0}, "structure_from_the_learned_potentials": {"cell_angstrom": [10.5, 10.5, 28.0], "elements": "O O O Si O Si O Si O O O Si Si O Si O Si O O Si O O O Si Si O O O Si Si O Si O Si O Si O Si O Si O O Si O Si O O O O Si O O O O O O O O O O Si O Si O Si O O O O O Si O O O O O Hf O Hf Hf Hf Hf O O O O Hf O O Hf O O Hf O O Hf O O Hf O O O Hf O O O O Hf O Hf Hf O O O Hf O Hf O Hf O Hf O O Hf O O O O O O O O O O Hf Hf O Hf O Hf O O Hf O Mg O O O O O O Mg O Y O Y Mg O Mg Mg Mg", "tags": "00010110010111000001011011011100011010101001101101001010110000110101000111112111221121212222221222112111212122122211121211122221211211212212211211111111111111111", "positions_angstrom": [[5.747, 2.725, 7.482], [1.735, 3.892, 5.514], [0.318, 4.396, 7.66], [6.585, 2.684, 8.887], [6.294, 5.914, 7.342], [5.204, 1.781, 11.448], [1.668, 3.914, 9.888], [0.259, 4.372, 6.033], [9.318, 0.576, 5.252], [10.393, 4.95, 12.627], [5.131, 6.697, 5.246], [9.582, 8.881, 10.923], [0.756, 4.938, 9.145], [6.154, 8.584, 14.593], [8.843, 1.992, 5.912], [10.344, 5.91, 5.629], [7.461, 5.685, 8.444], [9.013, 8.357, 5.892], [1.593, 8.544, 7.616], [6.661, 6.156, 11.358], [6.5, 4.325, 5.291], [5.769, 9.188, 9.445], [8.175, 9.369, 10.249], [5.953, 2.95, 5.893], [1.598, 7.996, 9.12], [2.666, 4.038, 12.928], [3.918, 0.04, 8.479], [9.894, 5.324, 10.034], [2.333, 8.98, 17.825], [4.297, 8.992, 8.803], [9.634, 3.344, 5.422], [9.035, 6.769, 6.094], [1.346, 0.962, 8.284], [9.578, 5.812, 11.534], [3.663, 1.356, 11.259], [6.416, 5.857, 5.713], [0.389, 8.698, 9.944], [2.049, 9.017, 6.133], [7.122, 1.106, 9.021], [10.226, 0.905, 8.315], [7.052, 6.454, 9.817], [4.352, 7.884, 7.585], [3.193, 3.701, 6.242], [1.499, 6.406, 9.048], [5.298, 7.911, 13.398], [0.735, 9.336, 5.276], [3.049, 8.482, 9.785], [5.426, 5.179, 11.622], [9.304, 1.963, 7.481], [6.847, 10.301, 10.01], [8.743, 6.346, 7.666], [9.842, 10.011, 7.588], [9.493, 7.428, 11.658], [4.4, 3.028, 5.328], [8.007, 5.35, 11.958], [3.531, 5.275, 6.723], [5.671, 2.805, 10.232], [6.192, 0.466, 11.36], [7.236, 1.981, 5.577], [2.794, 10.474, 6.241], [9.833, 9.723, 5.988], [7.792, 6.409, 5.138], [10.028, 1.159, 11.483], [9.986, 10.045, 11.974], [3.943, 6.858, 6.349], [9.819, 1.068, 9.854], [7.516, 4.09, 8.761], [0.352, 0.731, 16.855], [2.828, 7.73, 5.535], [3.059, 2.506, 7.364], [2.815, 0.906, 7.593], [8.922, 2.084, 12.132], [1.952, 5.654, 18.49], [5.517, 0.762, 15.51], [4.202, 5.064, 17.627], [5.969, 0.273, 18.151], [0.489, 5.596, 22.431], [1.456, 5.755, 15.165], [9.45, 2.052, 15.781], [0.413, 6.962, 18.748], [2.24, 8.261, 21.326], [7.488, 5.597, 22.431], [4.144, 2.496, 17.137], [0.813, 8.558, 17.375], [7.49, 6.849, 20.848], [8.436, 0.219, 15.776], [9.238, 8.26, 21.329], [5.246, 3.959, 15.047], [7.487, 4.125, 21.043], [5.736, 3.009, 21.333], [0.488, 9.376, 21.044], [9.237, 4.449, 22.858], [7.49, 0.345, 22.437], [7.486, 1.598, 20.856], [9.304, 8.151, 19.285], [0.489, 0.344, 22.438], [5.743, 9.698, 22.859], [2.239, 4.447, 22.861], [0.976, 4.085, 14.247], [5.754, 2.696, 19.241], [7.491, 9.378, 21.04], [7.749, 8.462, 17.174], [7.601, 7.035, 18.555], [2.468, 3.317, 15.535], [5.734, 1.641, 22.81], [1.072, 1.477, 11.796], [2.237, 6.889, 22.799], [2.456, 3.932, 17.408], [5.738, 6.892, 22.801], [3.987, 5.597, 22.429], [4.537, 4.605, 13.286], [3.985, 4.124, 21.041], [9.236, 9.696, 22.862], [9.24, 1.639, 22.81], [4.274, 2.116, 14.995], [9.476, 5.959, 18.053], [6.703, 9.814, 16.028], [2.236, 1.637, 22.812], [0.267, 1.76, 18.641], [5.736, 4.451, 22.855], [4.29, 1.314, 18.69], [5.66, 7.657, 19.099], [3.39, 8.01, 17.012], [2.236, 3.006, 21.336], [0.488, 6.848, 20.846], [3.989, 6.849, 20.846], [2.241, 9.695, 22.857], [4.553, 6.526, 13.987], [9.241, 6.89, 22.803], [9.156, 0.439, 18.727], [2.371, 8.133, 19.251], [0.488, 1.597, 20.854], [0.188, 3.266, 17.243], [1.499, 9.23, 14.279], [9.236, 3.009, 21.335], [3.938, 6.702, 18.653], [3.986, 1.598, 20.854], [5.741, 8.261, 21.327], [9.251, 3.846, 14.878], [3.991, 0.344, 22.437], [3.993, 9.377, 21.043], [9.172, 2.936, 19.271], [7.491, 1.549, 18.735], [0.488, 4.124, 21.044], [5.818, 4.017, 17.034], [0.4, 2.025, 14.467], [2.238, 2.626, 19.031], [6.333, 7.516, 12.185], [2.988, 0.943, 14.145], [7.728, 2.66, 17.066], [5.232, 2.578, 12.9], [8.678, 3.718, 13.016], [2.801, 10.476, 18.063], [2.592, 7.55, 14.829], [7.038, 5.328, 17.803], [2.448, 10.258, 12.451], [1.372, 0.473, 15.146], [3.961, 8.728, 13.029], [2.305, 2.841, 11.255], [8.785, 4.252, 17.686], [9.511, 9.603, 17.317]]}, "structure_after_r2SCAN": {"cell_angstrom": [10.5, 10.5, 28.0], "elements": "O O O Si O Si O Si O O O Si Si O Si O Si O O Si O O O Si Si O O O Si Si O Si O Si O Si O Si O Si O O Si O Si O O O O Si O O O O O O O O O O Si O Si O Si O O O O O Si O O O O O Hf O Hf Hf Hf Hf O O O O Hf O O Hf O O Hf O O Hf O O Hf O O O Hf O O O O Hf O Hf Hf O O O Hf O Hf O Hf O Hf O O Hf O O O O O O O O O O Hf Hf O Hf O Hf O O Hf O Mg O O O O O O Mg O Y O Y Mg O Mg Mg Mg", "tags": "00010110010111000001011011011100011010101001101101001010110000110101000111112111221121212222221222112111212122122211121211122221211211212212211211111111111111111", "positions_angstrom": [[5.747, 2.725, 7.482], [1.735, 3.892, 5.514], [0.318, 4.396, 7.66], [6.662, 2.656, 8.808], [6.294, 5.914, 7.342], [5.294, 1.709, 11.24], [1.692, 3.821, 9.802], [0.259, 4.372, 6.033], [9.318, 0.576, 5.252], [10.547, 4.999, 12.649], [5.131, 6.697, 5.246], [9.585, 8.817, 10.879], [0.817, 4.91, 9.124], [6.338, 8.419, 14.541], [8.843, 1.992, 5.912], [10.344, 5.91, 5.629], [7.461, 5.685, 8.444], [9.013, 8.357, 5.892], [1.593, 8.544, 7.616], [6.778, 6.036, 11.34], [6.5, 4.325, 5.291], [5.794, 9.169, 9.383], [8.23, 9.281, 10.092], [5.953, 2.95, 5.893], [1.629, 7.979, 9.115], [2.761, 4.114, 12.573], [3.918, 0.04, 8.479], [9.976, 5.286, 10.024], [3.005, 8.883, 17.387], [4.311, 8.994, 8.779], [9.634, 3.344, 5.422], [9.035, 6.769, 6.094], [1.346, 0.962, 8.284], [9.694, 5.77, 11.524], [3.775, 1.266, 11.056], [6.416, 5.857, 5.713], [0.438, 8.682, 9.962], [2.049, 9.017, 6.133], [7.182, 1.06, 8.901], [10.226, 0.905, 8.315], [7.131, 6.441, 9.824], [4.352, 7.884, 7.585], [3.193, 3.701, 6.242], [1.565, 6.387, 9.052], [5.498, 7.72, 13.373], [0.735, 9.336, 5.276], [3.073, 8.501, 9.793], [5.523, 5.108, 11.602], [9.304, 1.963, 7.481], [6.927, 10.246, 9.883], [8.743, 6.346, 7.666], [9.842, 10.011, 7.588], [9.528, 7.377, 11.629], [4.4, 3.028, 5.328], [8.137, 5.232, 11.913], [3.531, 5.275, 6.723], [5.737, 2.778, 10.112], [6.338, 0.435, 11.248], [7.236, 1.981, 5.577], [2.794, 10.474, 6.241], [9.833, 9.723, 5.988], [7.792, 6.409, 5.138], [10.172, 1.036, 11.514], [9.838, 9.979, 11.968], [3.943, 6.858, 6.349], [9.815, 1.113, 9.895], [7.516, 4.09, 8.761], [0.797, 0.659, 16.391], [2.828, 7.73, 5.535], [3.059, 2.506, 7.364], [2.815, 0.906, 7.593], [9.339, 2.018, 12.515], [2.77, 5.531, 18.238], [6.606, 0.755, 14.965], [4.958, 5.035, 17.142], [6.587, 0.124, 17.699], [1.221, 5.46, 21.96], [1.893, 5.604, 15.284], [9.856, 1.634, 15.052], [1.134, 6.739, 18.273], [2.972, 8.124, 20.855], [8.22, 5.46, 21.96], [4.787, 2.391, 16.69], [1.532, 8.365, 16.85], [8.222, 6.713, 20.376], [9.089, -0.22, 15.314], [9.97, 8.124, 20.858], [6.091, 3.787, 14.619], [8.219, 3.989, 20.572], [6.468, 2.873, 20.862], [1.22, 9.239, 20.572], [9.969, 4.312, 22.387], [8.222, 0.208, 21.966], [8.218, 1.462, 20.384], [10.057, 7.973, 18.79], [1.221, 0.207, 21.966], [6.475, 9.561, 22.387], [2.971, 4.31, 22.389], [1.381, 4.04, 14.12], [6.469, 2.551, 18.752], [8.223, 9.241, 20.568], [8.432, 8.237, 16.764], [8.355, 6.796, 18.104], [3.372, 3.478, 14.962], [6.466, 1.505, 22.338], [1.255, 1.196, 11.644], [2.969, 6.753, 22.327], [3.157, 3.919, 16.928], [6.47, 6.756, 22.329], [4.719, 5.46, 21.958], [4.653, 4.482, 13.279], [4.717, 3.987, 20.569], [9.968, 9.559, 22.39], [9.972, 1.503, 22.338], [5.098, 1.873, 14.674], [10.207, 5.658, 17.737], [7.284, 9.611, 15.758], [2.968, 1.5, 22.34], [0.973, 1.688, 18.144], [6.468, 4.315, 22.384], [4.916, 1.259, 18.27], [6.422, 7.5, 18.651], [4.076, 7.945, 16.578], [2.968, 2.87, 20.864], [1.22, 6.712, 20.374], [4.721, 6.713, 20.374], [2.973, 9.558, 22.385], [4.736, 6.376, 14.007], [9.973, 6.754, 22.332], [9.849, 0.245, 18.357], [3.064, 8.071, 18.8], [1.22, 1.46, 20.382], [1.176, 3.228, 16.838], [1.782, 9.262, 14.004], [9.968, 2.872, 20.863], [4.666, 6.622, 18.186], [4.718, 1.461, 20.382], [6.473, 8.124, 20.855], [9.771, 3.713, 14.811], [4.723, 0.208, 21.965], [4.725, 9.24, 20.571], [9.889, 2.776, 18.775], [8.238, 1.368, 18.286], [1.22, 3.987, 20.572], [6.498, 3.947, 16.573], [1.132, 2.018, 14.204], [3.02, 2.487, 18.615], [6.56, 7.386, 12.193], [3.729, 0.659, 14.018], [8.554, 2.308, 16.57], [5.363, 2.528, 12.633], [8.799, 3.771, 13.134], [3.386, 10.419, 17.534], [2.774, 7.508, 14.65], [7.827, 5.157, 17.198], [2.831, 10.105, 12.242], [2.066, 0.465, 14.946], [4.179, 8.49, 12.89], [2.381, 2.731, 11.124], [9.552, 4.105, 16.846], [10.162, 9.407, 16.906]]}, "run_times": ["melt and quench of 2 cells with the learned potential PET-MAD, 64 runs (161 atoms): 2,203 to 5,291 s each on 4 vCPUs (AMD EPYC, Intel Xeon).", "r²SCAN relaxation, 128 runs (161 atoms): 107 to 1,640 s each on 16 vCPUs (AMD EPYC, Intel Xeon).", "HSE06 single point, 4 runs (161 atoms): 355 to 599 s each on 16 vCPUs (AMD EPYC)."]}